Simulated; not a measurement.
{"formula": "Ba2ZnCoO2Te2", "space_group": "P3m1", "property": "magnetic ground state among collinear orders", "method": {"name": "r²SCAN+rVV10", "program": "dft", "known_error": "On insulators without a U in our tests, it told rightly whether a magnet has a net moment or is an antiferromagnet in 124 of 135, missed measured ordered moments by 0.4 μB on average, and gave an order to 9 of 22 that really have none. Its competing phases and elements may have used any of our builds. Put on one zero, their energies agreed within 0.13 meV per atom in nine of ten, but about one magnetic run in fifty ended in another state."}, "notes": ["The moments are spins alone, and a site's is that within a sphere whose radius is about 0.4 of its atom's shortest bond.", "A label such as O1 counts that element's sites, in the structure's order.", "The values with spin–orbit coupling rest on a further run, with no atom moved and the spins started along c. All the others leave it out.", "Without a U, the gap in r²SCAN+rVV10 of a compound with moments on an open d shell can be several times too narrow.", "r²SCAN puts the magnetic metals Cr, Fe and Co too low in energy beside many of their compounds, so this crystal's energy above the hull may be too high."], "caution": "Some of these results are doubtful; see the notes after them.", "structure": {"cell": {"a": 4.293, "c": 12.559}, "sites": [["Ba", "1a", 0, 0, 0], ["Ba", "1b", "1/3", "2/3", 0.4944], ["Zn", "1c", "2/3", "1/3", 0.7021], ["Co", "1c", "2/3", "1/3", 0.2052], ["O", "1c", "2/3", "1/3", 0.0587], ["O", "1c", "2/3", "1/3", 0.5523], ["Te", "1a", 0, 0, 0.2797], ["Te", "1b", "1/3", "2/3", 0.785]], "relaxed_in": "r²SCAN+rVV10", "starting_structure": "a calculated one from the Open Quantum Materials Database"}, "values": {"magnetic_order": "antiferromagnetic", "kind_of_order_is_decided_in_this_method": true, "net_moment_μB_per_formula_unit": 0.0, "site_moments_μB": {"Co": [2.13, -2.13], "O1": [0.15, -0.15]}, "with_spin_orbit": {"sizes_of_spin_moments_μB": {"Co": 2.12, "O": {"from": 0.0, "to": 0.15}}}, "without_it_on_the_same_k_points": {"sizes_of_spin_moments_μB": {"Co": 2.13, "O": {"from": 0.0, "to": 0.15}}}, "list_of_orders": [{"order": "the ground state's order (spins opposed in 2/3 of the Co–Co pairs at 4.30 Å, 1/3 at 7.45 Å and all at 12.53 Å)", "energy_meV_per_magnetic_atom": -34}, {"order": "spins opposed in 2/3 of the Co–Co pairs at 4.30 Å, 2/3 at 7.45 Å and all at 12.53 Å", "energy_meV_per_magnetic_atom": -30}, {"order": "spins opposed in 2/3 of the Co–Co pairs at 4.30 Å, 2/3 at 7.45 Å and none at 12.53 Å", "energy_meV_per_magnetic_atom": -29}, {"order": "spins opposed in none of the Co–Co pairs at 4.30 Å, none at 7.45 Å and all at 12.53 Å", "energy_meV_per_magnetic_atom": 0.0}, {"order": "parallel spins", "energy_meV_per_magnetic_atom": 0}]}, "ground_state": {"method": "r²SCAN+rVV10", "program": "dft", "energy_above_hull_meV_per_atom": 59}, "notes_on_the_results": {"notes": ["By their coarse meshes of k-points, the list's energies can be several meV off.", "Spins are opposed in 2/3 of the Co–Co pairs at 4.29 Å.", "This is the lowest state found from six collinear starts. The list's distances and energies, per Co, are from rougher runs with fewer k-points, on the structure relaxed from parallel spins. With the two compared states relaxed and with the full k-points, this state lies 35 meV per Co below parallel spins. The list leaves out the state without moments, which lies at +1375.", "By our own fit to the orders' energies, the Co–Co pairs at 4.30 Å favour opposed spins, yet this order has 1/3 of them parallel. So a non-collinear order, which this search leaves out, is likely to be lower.", "In its magnetic order, a distortion shifts atoms by up to 0.01 Å, which is averaged out in the structure that is given."]}}